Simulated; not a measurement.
{"formula": "SmZn2Al2", "space_group": "I4/mmm", "property": "surface energy and work function", "of": {"face": "(0 0 1)", "termination": "half a plane of Sm, with Zn at 1.20 Å beneath it as cut"}, "method": {"name": "r²SCAN on a slab", "program": "our DFT code", "known_error": "In our r²SCAN tests, work functions were 0.2 eV too low on average and up to 0.7 (37 faces of 16 crystals), and five elements' mean surface energies within 21% of measurement; compounds' are untested."}, "notes": ["The surface stress is rough: in our test on one face of a metal, it went from 0.8 to 1.9 N/m with the mesh and the thickness.", "The cut leaves half of one plane on each side, and a face that ends in a whole plane can have very different values.", "The cut breaks 23.4 Sm–Al (3.41 Å), 23.4 Sm–Zn (3.16 Å) and 5.9 Zn–Zn (2.40 Å) bonds per nm², for the two new faces together.", "The slab is bare and stoichiometric. A learned potential (PET-OMat) chose its cut and starting positions, from which r²SCAN relaxed it. A reconstruction may have been missed, and no other thickness was tried.", "The remaining notes are on the crystal's structure and ground state.", "Sm is calculated as trivalent, with its 4f electrons held in the core, so their moment and levels are left out. Its PAW file is pslibrary's, regenerated with an added f projector that was set by agreement with VASP."], "structure": {"cell": {"a": 4.134, "c": 10.87}, "sites": [["Sm", "2a", 0, 0, 0], ["Zn", "4e", 0, 0, 0.3897], ["Al", "4d", 0, 0.5, 0.25]], "relaxed_in": "r²SCAN", "starting_structure": "a calculated one from the Materials Project", "slab": {"atoms": 30, "thickness_A": 16.3, "surface_cell": {"a": 4.13, "b": 8.27, "gamma": 90.0}}}, "values": {"surface_energy_J_per_m2": 1.7, "work_function_eV": 2.92, "tensile_surface_stress_averaged_over_directions_N_per_m": 0.4, "outer_atoms_move_out_from_slab_middle_A": {"Sm": -0.33}}, "ground_state": {"method": "r²SCAN", "program": "our DFT code", "energy_above_hull_meV_per_atom": 0, "magnetic_order_without_4f_moments": "none"}, "notes_on_the_results": {"notes": ["Another cut of this face gives 1.56 J/m², as the mean of its two sides."]}, "run_times": {"this_property": ["The learned potential PET-OMat, first guess at the structure, which DFT may not use (5 atoms): 10 s on 4 vCPUs (AMD EPYC).", "The learned potential PET-OMat, screening and relaxations of candidate slabs, 3 runs (at most 112 atoms): from 35 s (1 face) to 2.2 min (12 faces) on 16 vCPUs (AMD EPYC), summing to 3.5 min.", "Our DFT code, r²SCAN relaxation in a fixed cell, 5 runs (cell with vacuum): from 15 s (15 atoms, 81 k-points, 4 steps) to 54 s (40 atoms, 36 k-points, 5 steps) on 16 vCPUs (AMD EPYC), summing to 2.7 min.", "Our DFT code, r²SCAN single point, 6 runs: from 19 s (10 atoms, 1,190 k-points) to 51 s (40 atoms, 70 k-points, cell with vacuum) on 16 vCPUs (AMD EPYC), summing to 3.6 min.", "Our DFT code, r²SCAN single point, 4 runs: from 45 s (5 atoms, 2,352 k-points) to 73 s (5 atoms, 2,340 k-points) on 4 vCPUs (AMD EPYC), summing to 4.0 min.", "Together these used 2.9 vCPU-hours.", "These runs were for 5 cuts of its faces together."]}}